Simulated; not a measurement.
{"material": "amorphous B₀.₆Tm₀.₄O₁.₅ on 4H-SiC", "family": "amorphous insulators on GaN and silicon carbide", "design": {"channel": "4H-SiC", "host": "B", "guest": "Tm", "share": 0.4, "nitrogen": 0}, "what": "one periodic stack of amorphous B₀.₆Tm₀.₄O₁.₅ and 4H-SiC(0001), with two interfaces", "formula": "Tm17B25C120H24O75Si120", "method": "Quenched from the melt with the learned potential PET-MAD, and partly relaxed in r²SCAN (our DFT code) with the channel's inner planes held. The barriers use this stack's line-up, HSE06 edges for the channel, and dielectric-dependent PBE0 edges for the vibrating glass. The channel is two mirrored halves, whose backs are capped with hydrogen and face each other across a gap.", "check_against_measurements": {"summary": "Barriers for holes were compared with 18 photoemission values from three groups, mostly of simple oxides on GaN. A change of insulator within one group's values was 0.63 eV off, against 1.03 eV for predicting no change, but among the metal oxides alone it was hardly better than predicting no change. Barriers for electrons failed the same check (1.6 eV off, no better than no change), and oxynitrides, the interface's own dipole and the other properties are unchecked.", "properties": {"barrier for holes": {"bar": "missed, with an error in a change of 0.63 eV, where 0.5 was allowed and predicting no change gives 1.03", "least_change_taken_as_resolved": "0.65 eV"}}, "failed": {"barrier for electrons": "an error in a change of 1.63 eV, against a bar of 0.50 and 1.60 for predicting no change"}}, "known_limit": "Against 12 measured cases on GaN and SiC, ten of this method's conduction edges were within about 0.8 eV, as often high as low. MgO's was about 3 eV too low, and that of an oxide of Al and Ti 1.5 eV too high. So a change in the barrier for electrons between insulators was no better than predicting none. Where our DFT code holds a lanthanide's 4f shell in the core, it uses pslibrary's PAW files with an added f projector. That projector was set by agreement with VASP, so a repeat in VASP isn't wholly independent.", "caveats": ["The learned potential treated Tm as Lu. DFT has Tm with its 4f shell in the core, so the edges leave out any 4f levels.", "By our own rule, a cell is partly crystallised if its cations' strongest Bragg peak is over half a perfect crystal's. Glassy ones have 0.15 to 0.4 of it, and some lie between.", "The hybrid's gaps of these glasses can miss those of real films by about 2 eV either way. Silica's is 9.9 eV against a measured 8.9 (Afanas'ev and Stesmans, 2000), and MgO's barriers on GaN are 2.3 eV for holes and 0.1 for electrons, against a measured 1.2 and 2.8 (Supardan and colleagues, 2019)."], "quench_ps": 13.8, "partly_crystallised": false, "strongest_bragg_peak_of_the_cations": 0.15, "barriers_ev": {"electrons": 2.608, "holes": 1.884}, "r2scan_gap_at_one_k_point_ev": 2.354, "largest_force_left_ev_angstrom": 0.271, "structure_from_learned_potential": {"lattice_angstrom": [[9.228, 5.328, 0.0], [-9.228, 5.328, 0.0], [0.0, 0.0, 44.577]], "sites_fractional": [["Si", 0.0006, 0.5021, 0.6139], ["Si", 0.1676, 0.8336, 0.6157], ["Si", 0.0003, 0.9964, 0.6178], ["Si", 0.1618, 0.3312, 0.6128], ["Si", 0.3308, 0.6646, 0.6149], ["Si", 0.3351, 0.1688, 0.614], ["Si", 0.4945, 0.4994, 0.6161], ["Si", 0.6639, 0.8378, 0.6156], ["Si", 0.4995, 0.0086, 0.6149], ["Si", 0.6626, 0.3334, 0.6142], ["Si", 0.8314, 0.667, 0.6158], ["Si", 0.8396, 0.172, 0.6142], ["C", 0.1674, 0.6685, 0.6006], ["C", 0.3318, 0.0009, 0.6003], ["C", 0.1656, 0.1652, 0.6016], ["C", 0.3304, 0.4987, 0.6008], ["C", 0.4967, 0.8374, 0.6018], ["C", 0.4995, 0.3368, 0.6002], ["C", 0.6635, 0.6677, 0.6019], ["C", 0.8351, 0.0019, 0.602], ["C", 0.6692, 0.1691, 0.6012], ["C", 0.8304, 0.4999, 0.6013], ["C", 0.9998, 0.8316, 0.6016], ["C", 0.0002, 0.3358, 0.5989], ["Si", 0.1669, 0.6673, 0.5583], ["Si", 0.3327, 0.9995, 0.5581], ["Si", 0.1661, 0.1657, 0.5586], ["Si", 0.333, 0.4998, 0.5582], ["Si", 0.4992, 0.8344, 0.5587], ["Si", 0.5001, 0.3346, 0.5581], ["Si", 0.6661, 0.6667, 0.559], ["Si", 0.834, 0.0001, 0.559], ["Si", 0.6672, 0.1668, 0.5583], ["Si", 0.8325, 0.5001, 0.5585], ["Si", 0.9999, 0.833, 0.5589], ["Si", 1.0, 0.3337, 0.5574], ["C", 0.1667, 0.5, 0.5443], ["C", 0.3333, 0.8333, 0.5443], ["C", 0.1667, 1.0, 0.5443], ["C", 0.3333, 0.3333, 0.5443], ["C", 0.5, 0.6667, 0.5443], ["C", 0.5, 0.1667, 0.5443], ["C", 0.6667, 0.5, 0.5443], ["C", 0.8333, 0.8333, 0.5443], ["C", 0.6667, 1.0, 0.5443], ["C", 0.8333, 0.3333, 0.5443], ["C", 0.0, 0.6667, 0.5443], ["C", 0.0, 0.1667, 0.5443], ["Si", 0.1667, 0.5, 0.5018], ["Si", 0.3333, 0.8333, 0.5018], ["Si", 0.1667, 1.0, 0.5018], ["Si", 0.3333, 0.3333, 0.5018], ["Si", 0.5, 0.6667, 0.5018], ["Si", 0.5, 0.1667, 0.5018], ["Si", 0.6667, 0.5, 0.5018], ["Si", 0.8333, 0.8333, 0.5018], ["Si", 0.6667, 1.0, 0.5018], ["Si", 0.8333, 0.3333, 0.5018], ["Si", 0.0, 0.6667, 0.5018], ["Si", 0.0, 0.1667, 0.5018], ["C", 0.1667, 0.6667, 0.4876], ["C", 0.3333, 0.0, 0.4876], ["C", 0.1667, 0.1667, 0.4876], ["C", 0.3333, 0.5, 0.4876], ["C", 0.5, 0.8333, 0.4876], ["C", 0.5, 0.3333, 0.4876], ["C", 0.6667, 0.6667, 0.4876], ["C", 0.8333, 0.0, 0.4876], ["C", 0.6667, 0.1667, 0.4876], ["C", 0.8333, 0.5, 0.4876], ["C", 0.0, 0.8333, 0.4876], ["C", 0.0, 0.3333, 0.4876], ["Si", 0.1667, 0.6667, 0.4453], ["Si", 0.3333, 0.0, 0.4453], ["Si", 0.1667, 0.1667, 0.4453], ["Si", 0.3333, 0.5, 0.4453], ["Si", 0.5, 0.8333, 0.4453], ["Si", 0.5, 0.3333, 0.4453], ["Si", 0.6667, 0.6667, 0.4453], ["Si", 0.8333, 0.0, 0.4453], ["Si", 0.6667, 0.1667, 0.4453], ["Si", 0.8333, 0.5, 0.4453], ["Si", 0.0, 0.8333, 0.4453], ["Si", 0.0, 0.3333, 0.4453], ["C", 1.0, 0.5, 0.4313], ["C", 0.1667, 0.8333, 0.4313], ["C", 0.0, 0.0, 0.4313], ["C", 0.1667, 0.3333, 0.4313], ["C", 0.3333, 0.6667, 0.4313], ["C", 0.3333, 0.1667, 0.4313], ["C", 0.5, 0.5, 0.4313], ["C", 0.6667, 0.8333, 0.4313], ["C", 0.5, 1.0, 0.4313], ["C", 0.6667, 0.3333, 0.4313], ["C", 0.8333, 0.6667, 0.4313], ["C", 0.8333, 0.1667, 0.4313], ["Si", 1.0, 0.5, 0.3888], ["Si", 0.1667, 0.8333, 0.3888], ["Si", 0.0, 0.0, 0.3888], ["Si", 0.1667, 0.3333, 0.3888], ["Si", 0.3333, 0.6667, 0.3888], ["Si", 0.3333, 0.1667, 0.3888], ["Si", 0.5, 0.5, 0.3888], ["Si", 0.6667, 0.8333, 0.3888], ["Si", 0.5, 1.0, 0.3888], ["Si", 0.6667, 0.3333, 0.3888], ["Si", 0.8333, 0.6667, 0.3888], ["Si", 0.8333, 0.1667, 0.3888], ["C", 0.1667, 0.6667, 0.3747], ["C", 0.3333, 0.0, 0.3747], ["C", 0.1667, 0.1667, 0.3747], ["C", 0.3333, 0.5, 0.3747], ["C", 0.5, 0.8333, 0.3747], ["C", 0.5, 0.3333, 0.3747], ["C", 0.6667, 0.6667, 0.3747], ["C", 0.8333, 0.0, 0.3747], ["C", 0.6667, 0.1667, 0.3747], ["C", 0.8333, 0.5, 0.3747], ["C", 0.0, 0.8333, 0.3747], ["C", 0.0, 0.3333, 0.3747], ["H", 0.1667, 0.6667, 0.3507], ["H", 0.3333, 0.0, 0.3507], ["H", 0.1667, 0.1667, 0.3507], ["H", 0.3333, 0.5, 0.3507], ["H", 0.5, 0.8333, 0.3507], ["H", 0.5, 0.3333, 0.3507], ["H", 0.6667, 0.6667, 0.3507], ["H", 0.8333, 0.0, 0.3507], ["H", 0.6667, 0.1667, 0.3507], ["H", 0.8333, 0.5, 0.3507], ["H", 0.0, 0.8333, 0.3507], ["H", 0.0, 0.3333, 0.3507], ["Si", 0.0053, 0.51, 0.0004], ["Si", 0.1624, 0.8303, 0.0038], ["Si", 0.0008, 0.0014, 0.0], ["Si", 0.1612, 0.3332, 0.0006], ["Si", 0.3359, 0.671, 0.0001], ["Si", 0.3347, 0.1636, 0.9999], ["Si", 0.4962, 0.4994, 0.9986], ["Si", 0.6682, 0.8403, 0.9988], ["Si", 0.4999, 0.0053, 0.003], ["Si", 0.671, 0.3383, 0.0012], ["Si", 0.8299, 0.6694, 0.999], ["Si", 0.8386, 0.171, 0.0009], ["C", 0.1702, 0.6683, 0.0159], ["C", 0.3309, 0.9996, 0.0156], ["C", 0.1697, 0.1698, 0.0132], ["C", 0.3303, 0.5002, 0.0133], ["C", 0.5012, 0.8376, 0.0142], ["C", 0.5001, 0.3336, 0.0133], ["C", 0.6634, 0.6685, 0.0127], ["C", 0.835, 0.003, 0.0144], ["C", 0.6702, 0.1701, 0.0143], ["C", 0.8365, 0.506, 0.0139], ["C", 0.9962, 0.8333, 0.0147], ["C", 0.0003, 0.3396, 0.0145], ["Si", 0.1674, 0.6664, 0.0574], ["Si", 0.3328, 0.0, 0.0575], ["Si", 0.1676, 0.1674, 0.0563], ["Si", 0.3327, 0.4999, 0.0562], ["Si", 0.5002, 0.8337, 0.0566], ["Si", 0.4997, 0.3335, 0.0562], ["Si", 0.6662, 0.6671, 0.0558], ["Si", 0.8333, 0.0001, 0.0565], ["Si", 0.6678, 0.1673, 0.0569], ["Si", 0.8341, 0.5016, 0.0565], ["Si", 0.9984, 0.833, 0.0568], ["Si", 0.0003, 0.3348, 0.0568], ["C", 0.1667, 0.5, 0.0705], ["C", 0.3333, 0.8333, 0.0705], ["C", 0.1667, 1.0, 0.0705], ["C", 0.3333, 0.3333, 0.0705], ["C", 0.5, 0.6667, 0.0705], ["C", 0.5, 0.1667, 0.0705], ["C", 0.6667, 0.5, 0.0705], ["C", 0.8333, 0.8333, 0.0705], ["C", 0.6667, 1.0, 0.0705], ["C", 0.8333, 0.3333, 0.0705], ["C", 0.0, 0.6667, 0.0705], ["C", 0.0, 0.1667, 0.0705], ["Si", 0.1667, 0.5, 0.113], ["Si", 0.3333, 0.8333, 0.113], ["Si", 0.1667, 1.0, 0.113], ["Si", 0.3333, 0.3333, 0.113], ["Si", 0.5, 0.6667, 0.113], ["Si", 0.5, 0.1667, 0.113], ["Si", 0.6667, 0.5, 0.113], ["Si", 0.8333, 0.8333, 0.113], ["Si", 0.6667, 1.0, 0.113], ["Si", 0.8333, 0.3333, 0.113], ["Si", 0.0, 0.6667, 0.113], ["Si", 0.0, 0.1667, 0.113], ["C", 0.1667, 0.6667, 0.1271], ["C", 0.3333, 0.0, 0.1271], ["C", 0.1667, 0.1667, 0.1271], ["C", 0.3333, 0.5, 0.1271], ["C", 0.5, 0.8333, 0.1271], ["C", 0.5, 0.3333, 0.1271], ["C", 0.6667, 0.6667, 0.1271], ["C", 0.8333, 0.0, 0.1271], ["C", 0.6667, 0.1667, 0.1271], ["C", 0.8333, 0.5, 0.1271], ["C", 0.0, 0.8333, 0.1271], ["C", 0.0, 0.3333, 0.1271], ["Si", 0.1667, 0.6667, 0.1695], ["Si", 0.3333, 0.0, 0.1695], ["Si", 0.1667, 0.1667, 0.1695], ["Si", 0.3333, 0.5, 0.1695], ["Si", 0.5, 0.8333, 0.1695], ["Si", 0.5, 0.3333, 0.1695], ["Si", 0.6667, 0.6667, 0.1695], ["Si", 0.8333, 0.0, 0.1695], ["Si", 0.6667, 0.1667, 0.1695], ["Si", 0.8333, 0.5, 0.1695], ["Si", 0.0, 0.8333, 0.1695], ["Si", 0.0, 0.3333, 0.1695], ["C", 1.0, 0.5, 0.1834], ["C", 0.1667, 0.8333, 0.1834], ["C", 0.0, 0.0, 0.1834], ["C", 0.1667, 0.3333, 0.1834], ["C", 0.3333, 0.6667, 0.1834], ["C", 0.3333, 0.1667, 0.1834], ["C", 0.5, 0.5, 0.1834], ["C", 0.6667, 0.8333, 0.1834], ["C", 0.5, 1.0, 0.1834], ["C", 0.6667, 0.3333, 0.1834], ["C", 0.8333, 0.6667, 0.1834], ["C", 0.8333, 0.1667, 0.1834], ["Si", 1.0, 0.5, 0.2259], ["Si", 0.1667, 0.8333, 0.2259], ["Si", 0.0, 0.0, 0.2259], ["Si", 0.1667, 0.3333, 0.2259], ["Si", 0.3333, 0.6667, 0.2259], ["Si", 0.3333, 0.1667, 0.2259], ["Si", 0.5, 0.5, 0.2259], ["Si", 0.6667, 0.8333, 0.2259], ["Si", 0.5, 1.0, 0.2259], ["Si", 0.6667, 0.3333, 0.2259], ["Si", 0.8333, 0.6667, 0.2259], ["Si", 0.8333, 0.1667, 0.2259], ["C", 0.1667, 0.6667, 0.2401], ["C", 0.3333, 0.0, 0.2401], ["C", 0.1667, 0.1667, 0.2401], ["C", 0.3333, 0.5, 0.2401], ["C", 0.5, 0.8333, 0.2401], ["C", 0.5, 0.3333, 0.2401], ["C", 0.6667, 0.6667, 0.2401], ["C", 0.8333, 0.0, 0.2401], ["C", 0.6667, 0.1667, 0.2401], ["C", 0.8333, 0.5, 0.2401], ["C", 0.0, 0.8333, 0.2401], ["C", 0.0, 0.3333, 0.2401], ["H", 0.1667, 0.6667, 0.2641], ["H", 0.3333, 0.0, 0.2641], ["H", 0.1667, 0.1667, 0.2641], ["H", 0.3333, 0.5, 0.2641], ["H", 0.5, 0.8333, 0.2641], ["H", 0.5, 0.3333, 0.2641], ["H", 0.6667, 0.6667, 0.2641], ["H", 0.8333, 0.0, 0.2641], ["H", 0.6667, 0.1667, 0.2641], ["H", 0.8333, 0.5, 0.2641], ["H", 0.0, 0.8333, 0.2641], ["H", 0.0, 0.3333, 0.2641], ["O", 0.2645, 0.4444, 0.7681], ["B", 0.6537, 0.3629, 0.9369], ["Tm", 0.952, 0.9554, 0.9195], ["O", 0.3152, 0.7216, 0.8605], ["B", 0.9381, 0.1974, 0.7999], ["O", 0.7005, 0.4942, 0.9237], ["O", 0.4777, 0.4874, 0.9625], ["B", 0.697, 0.4542, 0.8582], ["O", 0.6501, 0.8386, 0.6516], ["O", 0.0069, 0.9858, 0.6536], ["O", 0.4139, 0.6683, 0.9053], ["O", 0.8422, 0.8262, 0.7754], ["B", 0.6734, 0.3109, 0.7455], ["O", 0.1475, 0.8062, 0.9674], ["Tm", 0.3233, 0.4825, 0.9335], ["O", 0.4502, 0.7245, 0.7556], ["O", 0.2902, 0.6603, 0.7116], ["B", 0.4165, 0.7562, 0.8825], ["Tm", 0.1113, 0.9561, 0.8511], ["O", 0.0018, 0.4976, 0.6498], ["O", 0.7762, 0.0342, 0.7029], ["O", 0.0059, 0.0071, 0.9645], ["B", 0.72, 0.2273, 0.7946], ["Tm", 0.033, 0.6467, 0.7448], ["O", 0.3673, 0.3264, 0.7131], ["O", 0.6845, 0.3443, 0.9652], ["Tm", 0.2979, 0.4717, 0.6867], ["B", 0.1639, 0.6114, 0.86], ["O", 0.6379, 0.3093, 0.6517], ["O", 0.5232, 0.8752, 0.7119], ["O", 0.9301, 0.6069, 0.7034], ["B", 0.2961, 0.2507, 0.8798], ["O", 0.6954, 0.0016, 0.7519], ["O", 0.5214, 0.8998, 0.8856], ["O", 0.0884, 0.6801, 0.8499], ["O", 0.1152, 0.4776, 0.8691], ["Tm", 0.0147, 0.8268, 0.6848], ["O", 0.6326, 0.316, 0.8709], ["O", 0.9308, 0.981, 0.8732], ["O", 0.3454, 0.0427, 0.8304], ["O", 0.8261, 0.6627, 0.6528], ["B", 0.0058, 0.2849, 0.6647], ["O", 0.7739, 0.7388, 0.9141], ["O", 0.4881, 0.1897, 0.6943], ["O", 0.8572, 0.2559, 0.7861], ["O", 0.9154, 0.7482, 0.8435], ["O", 0.478, 0.4988, 0.6531], ["B", 0.291, 0.083, 0.8062], ["B", 0.9424, 0.6364, 0.8465], ["O", 0.7672, 0.3012, 0.7268], ["B", 0.5286, 0.2549, 0.8916], ["O", 0.1214, 0.917, 0.9019], ["O", 0.338, 0.9533, 0.9259], ["B", 0.875, 0.9831, 0.7075], ["B", 0.3626, 0.7438, 0.7761], ["Tm", 0.0434, 0.25, 0.8701], ["O", 0.9851, 0.1861, 0.9195], ["O", 0.4941, 0.6297, 0.7109], ["Tm", 0.0529, 0.9887, 0.7609], ["Tm", 0.657, 0.6841, 0.6769], ["O", 0.3393, 0.1299, 0.963], ["B", 0.1811, 0.5033, 0.7638], ["B", 0.776, 0.6739, 0.7745], ["O", 0.134, 0.7131, 0.9209], ["B", 0.4686, 0.2858, 0.7113], ["O", 0.3294, 0.6558, 0.6519], ["B", 0.9905, 0.2259, 0.9481], ["B", 0.1946, 0.8635, 0.9159], ["O", 0.8657, 0.186, 0.9643], ["B", 0.4896, 0.1796, 0.6623], ["Tm", 0.3555, 0.831, 0.6776], ["O", 0.1389, 0.3235, 0.6505], ["O", 0.4949, 0.0394, 0.6525], ["Tm", 0.7372, 0.7665, 0.8612], ["O", 0.8385, 0.4962, 0.8491], ["O", 0.8715, 0.2027, 0.6513], ["O", 0.3857, 0.1969, 0.8867], ["O", 0.018, 0.3334, 0.6932], ["O", 0.664, 0.8578, 0.9627], ["O", 0.0292, 0.5445, 0.9632], ["B", 0.6593, 0.9688, 0.723], ["O", 0.6368, 0.5371, 0.8577], ["O", 0.952, 0.1977, 0.8291], ["Tm", 0.9192, 0.221, 0.7388], ["O", 0.4909, 0.0202, 0.9655], ["O", 0.6554, 0.2817, 0.7754], ["O", 0.638, 0.8448, 0.8319], ["O", 0.826, 0.6727, 0.9621], ["O", 0.993, 0.1468, 0.7783], ["O", 0.8561, 0.6107, 0.7703], ["Tm", 0.8409, 0.4107, 0.6822], ["Tm", 0.5074, 0.8589, 0.9352], ["O", 0.2168, 0.6444, 0.7759], ["O", 0.2014, 0.1912, 0.8568], ["O", 0.5752, 0.3534, 0.7344], ["O", 0.18, 0.8333, 0.6531], ["O", 0.5671, 0.2384, 0.921], ["O", 0.6261, 0.605, 0.7793], ["O", 0.3425, 0.6768, 0.9633], ["O", 0.0552, 0.4481, 0.7488], ["O", 0.3498, 0.2001, 0.7875], ["O", 0.1308, 0.3221, 0.9625], ["B", 0.3918, 0.0499, 0.9499], ["O", 0.0026, 0.0784, 0.7203], ["Tm", 0.6445, 0.83, 0.7854], ["Tm", 0.4978, 0.9624, 0.8367], ["B", 0.7633, 0.6355, 0.9335], ["O", 0.2789, 0.3417, 0.8984], ["O", 0.831, 0.8402, 0.7048], ["O", 0.1144, 0.8678, 0.7302], ["Tm", 0.4351, 0.4007, 0.7653], ["B", 0.4348, 0.7139, 0.7231], ["O", 0.1408, 0.9851, 0.8033], ["B", 0.1026, 0.6812, 0.9508], ["O", 0.3652, 0.1761, 0.65], ["O", 0.4322, 0.8464, 0.7962], ["O", 0.6553, 0.1492, 0.8185]]}, "structure_after_r2scan": {"lattice_angstrom": [[9.228, 5.328, 0.0], [-9.228, 5.328, 0.0], [0.0, 0.0, 44.577]], "sites_fractional": [["Si", 0.003, 0.5004, 0.6135], ["Si", 0.1677, 0.8327, 0.6152], ["Si", 0.9986, 0.993, 0.6174], ["Si", 0.162, 0.3286, 0.6117], ["Si", 0.3318, 0.6704, 0.6153], ["Si", 0.3357, 0.1657, 0.6146], ["Si", 0.4908, 0.4968, 0.6156], ["Si", 0.6653, 0.8352, 0.615], ["Si", 0.4991, 0.0027, 0.614], ["Si", 0.6608, 0.3289, 0.6148], ["Si", 0.83, 0.6623, 0.6156], ["Si", 0.8382, 0.1689, 0.6133], ["C", 0.167, 0.6682, 0.6001], ["C", 0.3321, 0.9992, 0.6], ["C", 0.1665, 0.1626, 0.6016], ["C", 0.3286, 0.5002, 0.6008], ["C", 0.4988, 0.8355, 0.601], ["C", 0.4988, 0.3345, 0.6006], ["C", 0.663, 0.6642, 0.6017], ["C", 0.835, 0.0001, 0.6014], ["C", 0.6682, 0.1666, 0.6009], ["C", 0.8301, 0.4957, 0.6017], ["C", 0.9982, 0.8285, 0.6014], ["C", 0.9999, 0.3333, 0.5984], ["Si", 0.1669, 0.6672, 0.5582], ["Si", 0.3326, 0.9993, 0.5582], ["Si", 0.1665, 0.165, 0.5587], ["Si", 0.3326, 0.5004, 0.5583], ["Si", 0.4994, 0.8339, 0.5585], ["Si", 0.5001, 0.3341, 0.5584], ["Si", 0.6661, 0.666, 0.559], ["Si", 0.834, 0.9998, 0.5588], ["Si", 0.6671, 0.1666, 0.5582], ["Si", 0.8322, 0.499, 0.5587], ["Si", 0.9995, 0.8323, 0.5589], ["Si", 1.0, 0.3334, 0.5572], ["C", 0.1667, 0.5, 0.5443], ["C", 0.3333, 0.8333, 0.5443], ["C", 0.1667, 1.0, 0.5443], ["C", 0.3333, 0.3333, 0.5443], ["C", 0.5, 0.6667, 0.5443], ["C", 0.5, 0.1667, 0.5443], ["C", 0.6667, 0.5, 0.5443], ["C", 0.8333, 0.8333, 0.5443], ["C", 0.6667, 1.0, 0.5443], ["C", 0.8333, 0.3333, 0.5443], ["C", 0.0, 0.6667, 0.5443], ["C", 0.0, 0.1667, 0.5443], ["Si", 0.1667, 0.5, 0.5018], ["Si", 0.3333, 0.8333, 0.5018], ["Si", 0.1667, 1.0, 0.5018], ["Si", 0.3333, 0.3333, 0.5018], ["Si", 0.5, 0.6667, 0.5018], ["Si", 0.5, 0.1667, 0.5018], ["Si", 0.6667, 0.5, 0.5018], ["Si", 0.8333, 0.8333, 0.5018], ["Si", 0.6667, 1.0, 0.5018], ["Si", 0.8333, 0.3333, 0.5018], ["Si", 0.0, 0.6667, 0.5018], ["Si", 0.0, 0.1667, 0.5018], ["C", 0.1667, 0.6667, 0.4876], ["C", 0.3333, 0.0, 0.4876], ["C", 0.1667, 0.1667, 0.4876], ["C", 0.3333, 0.5, 0.4876], ["C", 0.5, 0.8333, 0.4876], ["C", 0.5, 0.3333, 0.4876], ["C", 0.6667, 0.6667, 0.4876], ["C", 0.8333, 0.0, 0.4876], ["C", 0.6667, 0.1667, 0.4876], ["C", 0.8333, 0.5, 0.4876], ["C", 0.0, 0.8333, 0.4876], ["C", 0.0, 0.3333, 0.4876], ["Si", 0.1667, 0.6667, 0.4453], ["Si", 0.3333, 0.0, 0.4453], ["Si", 0.1667, 0.1667, 0.4453], ["Si", 0.3333, 0.5, 0.4453], ["Si", 0.5, 0.8333, 0.4453], ["Si", 0.5, 0.3333, 0.4453], ["Si", 0.6667, 0.6667, 0.4453], ["Si", 0.8333, 0.0, 0.4453], ["Si", 0.6667, 0.1667, 0.4453], ["Si", 0.8333, 0.5, 0.4453], ["Si", 0.0, 0.8333, 0.4453], ["Si", 0.0, 0.3333, 0.4453], ["C", 1.0, 0.5, 0.4313], ["C", 0.1667, 0.8333, 0.4313], ["C", 0.0, 0.0, 0.4313], ["C", 0.1667, 0.3333, 0.4313], ["C", 0.3333, 0.6667, 0.4313], ["C", 0.3333, 0.1667, 0.4313], ["C", 0.5, 0.5, 0.4313], ["C", 0.6667, 0.8333, 0.4313], ["C", 0.5, 1.0, 0.4313], ["C", 0.6667, 0.3333, 0.4313], ["C", 0.8333, 0.6667, 0.4313], ["C", 0.8333, 0.1667, 0.4313], ["Si", 1.0, 0.5, 0.3888], ["Si", 0.1667, 0.8333, 0.3888], ["Si", 0.0, 0.0, 0.3888], ["Si", 0.1667, 0.3333, 0.3888], ["Si", 0.3333, 0.6667, 0.3888], ["Si", 0.3333, 0.1667, 0.3888], ["Si", 0.5, 0.5, 0.3888], ["Si", 0.6667, 0.8333, 0.3888], ["Si", 0.5, 1.0, 0.3888], ["Si", 0.6667, 0.3333, 0.3888], ["Si", 0.8333, 0.6667, 0.3888], ["Si", 0.8333, 0.1667, 0.3888], ["C", 0.1667, 0.6667, 0.3747], ["C", 0.3333, 0.0, 0.3747], ["C", 0.1667, 0.1667, 0.3747], ["C", 0.3333, 0.5, 0.3747], ["C", 0.5, 0.8333, 0.3747], ["C", 0.5, 0.3333, 0.3747], ["C", 0.6667, 0.6667, 0.3747], ["C", 0.8333, 0.0, 0.3747], ["C", 0.6667, 0.1667, 0.3747], ["C", 0.8333, 0.5, 0.3747], ["C", 0.0, 0.8333, 0.3747], ["C", 0.0, 0.3333, 0.3747], ["H", 0.1667, 0.6667, 0.3507], ["H", 0.3333, 0.0, 0.3507], ["H", 0.1667, 0.1667, 0.3507], ["H", 0.3333, 0.5, 0.3507], ["H", 0.5, 0.8333, 0.3507], ["H", 0.5, 0.3333, 0.3507], ["H", 0.6667, 0.6667, 0.3507], ["H", 0.8333, 0.0, 0.3507], ["H", 0.6667, 0.1667, 0.3507], ["H", 0.8333, 0.5, 0.3507], ["H", 0.0, 0.8333, 0.3507], ["H", 0.0, 0.3333, 0.3507], ["Si", 0.0051, 0.5077, 0.0003], ["Si", 0.1626, 0.8284, 0.0033], ["Si", 0.0011, 0.9999, 0.9998], ["Si", 0.1608, 0.3303, 0.0005], ["Si", 0.3362, 0.6691, 0.9999], ["Si", 0.3355, 0.161, 0.9993], ["Si", 0.4971, 0.4971, 0.9981], ["Si", 0.6688, 0.8382, 0.9986], ["Si", 0.5006, 0.0025, 0.0029], ["Si", 0.6712, 0.3362, 0.0005], ["Si", 0.8304, 0.6675, 0.9986], ["Si", 0.8382, 0.1687, 0.0005], ["C", 0.1703, 0.6668, 0.0157], ["C", 0.3313, 0.9973, 0.0154], ["C", 0.1705, 0.1677, 0.0131], ["C", 0.3308, 0.4981, 0.013], ["C", 0.5017, 0.8355, 0.0142], ["C", 0.5006, 0.3315, 0.0129], ["C", 0.6641, 0.6667, 0.0125], ["C", 0.8352, 0.0014, 0.0142], ["C", 0.6702, 0.1685, 0.014], ["C", 0.8361, 0.5039, 0.0136], ["C", 0.9969, 0.8319, 0.0143], ["C", 0.0001, 0.3376, 0.0144], ["Si", 0.1674, 0.6661, 0.0572], ["Si", 0.3326, 0.9995, 0.0573], ["Si", 0.168, 0.1671, 0.0561], ["Si", 0.3326, 0.4994, 0.056], ["Si", 0.5003, 0.8334, 0.0566], ["Si", 0.4997, 0.333, 0.0559], ["Si", 0.6662, 0.6667, 0.0556], ["Si", 0.8333, 0.9997, 0.0563], ["Si", 0.6679, 0.167, 0.0567], ["Si", 0.8341, 0.5012, 0.0563], ["Si", 0.9983, 0.8326, 0.0565], ["Si", 0.0001, 0.3345, 0.0567], ["C", 0.1667, 0.5, 0.0705], ["C", 0.3333, 0.8333, 0.0705], ["C", 0.1667, 1.0, 0.0705], ["C", 0.3333, 0.3333, 0.0705], ["C", 0.5, 0.6667, 0.0705], ["C", 0.5, 0.1667, 0.0705], ["C", 0.6667, 0.5, 0.0705], ["C", 0.8333, 0.8333, 0.0705], ["C", 0.6667, 1.0, 0.0705], ["C", 0.8333, 0.3333, 0.0705], ["C", 0.0, 0.6667, 0.0705], ["C", 0.0, 0.1667, 0.0705], ["Si", 0.1667, 0.5, 0.113], ["Si", 0.3333, 0.8333, 0.113], ["Si", 0.1667, 1.0, 0.113], ["Si", 0.3333, 0.3333, 0.113], ["Si", 0.5, 0.6667, 0.113], ["Si", 0.5, 0.1667, 0.113], ["Si", 0.6667, 0.5, 0.113], ["Si", 0.8333, 0.8333, 0.113], ["Si", 0.6667, 1.0, 0.113], ["Si", 0.8333, 0.3333, 0.113], ["Si", 0.0, 0.6667, 0.113], ["Si", 0.0, 0.1667, 0.113], ["C", 0.1667, 0.6667, 0.1271], ["C", 0.3333, 0.0, 0.1271], ["C", 0.1667, 0.1667, 0.1271], ["C", 0.3333, 0.5, 0.1271], ["C", 0.5, 0.8333, 0.1271], ["C", 0.5, 0.3333, 0.1271], ["C", 0.6667, 0.6667, 0.1271], ["C", 0.8333, 0.0, 0.1271], ["C", 0.6667, 0.1667, 0.1271], ["C", 0.8333, 0.5, 0.1271], ["C", 0.0, 0.8333, 0.1271], ["C", 0.0, 0.3333, 0.1271], ["Si", 0.1667, 0.6667, 0.1695], ["Si", 0.3333, 0.0, 0.1695], ["Si", 0.1667, 0.1667, 0.1695], ["Si", 0.3333, 0.5, 0.1695], ["Si", 0.5, 0.8333, 0.1695], ["Si", 0.5, 0.3333, 0.1695], ["Si", 0.6667, 0.6667, 0.1695], ["Si", 0.8333, 0.0, 0.1695], ["Si", 0.6667, 0.1667, 0.1695], ["Si", 0.8333, 0.5, 0.1695], ["Si", 0.0, 0.8333, 0.1695], ["Si", 0.0, 0.3333, 0.1695], ["C", 1.0, 0.5, 0.1834], ["C", 0.1667, 0.8333, 0.1834], ["C", 0.0, 0.0, 0.1834], ["C", 0.1667, 0.3333, 0.1834], ["C", 0.3333, 0.6667, 0.1834], ["C", 0.3333, 0.1667, 0.1834], ["C", 0.5, 0.5, 0.1834], ["C", 0.6667, 0.8333, 0.1834], ["C", 0.5, 1.0, 0.1834], ["C", 0.6667, 0.3333, 0.1834], ["C", 0.8333, 0.6667, 0.1834], ["C", 0.8333, 0.1667, 0.1834], ["Si", 1.0, 0.5, 0.2259], ["Si", 0.1667, 0.8333, 0.2259], ["Si", 0.0, 0.0, 0.2259], ["Si", 0.1667, 0.3333, 0.2259], ["Si", 0.3333, 0.6667, 0.2259], ["Si", 0.3333, 0.1667, 0.2259], ["Si", 0.5, 0.5, 0.2259], ["Si", 0.6667, 0.8333, 0.2259], ["Si", 0.5, 1.0, 0.2259], ["Si", 0.6667, 0.3333, 0.2259], ["Si", 0.8333, 0.6667, 0.2259], ["Si", 0.8333, 0.1667, 0.2259], ["C", 0.1667, 0.6667, 0.2401], ["C", 0.3333, 0.0, 0.2401], ["C", 0.1667, 0.1667, 0.2401], ["C", 0.3333, 0.5, 0.2401], ["C", 0.5, 0.8333, 0.2401], ["C", 0.5, 0.3333, 0.2401], ["C", 0.6667, 0.6667, 0.2401], ["C", 0.8333, 0.0, 0.2401], ["C", 0.6667, 0.1667, 0.2401], ["C", 0.8333, 0.5, 0.2401], ["C", 0.0, 0.8333, 0.2401], ["C", 0.0, 0.3333, 0.2401], ["H", 0.1667, 0.6667, 0.2641], ["H", 0.3333, 0.0, 0.2641], ["H", 0.1667, 0.1667, 0.2641], ["H", 0.3333, 0.5, 0.2641], ["H", 0.5, 0.8333, 0.2641], ["H", 0.5, 0.3333, 0.2641], ["H", 0.6667, 0.6667, 0.2641], ["H", 0.8333, 0.0, 0.2641], ["H", 0.6667, 0.1667, 0.2641], ["H", 0.8333, 0.5, 0.2641], ["H", 0.0, 0.8333, 0.2641], ["H", 0.0, 0.3333, 0.2641], ["O", 0.3177, 0.437, 0.7722], ["B", 0.6705, 0.3596, 0.9354], ["Tm", 0.96, 0.9524, 0.919], ["O", 0.3244, 0.7149, 0.8588], ["B", 0.9794, 0.1941, 0.796], ["O", 0.7113, 0.4919, 0.9228], ["O", 0.4803, 0.4842, 0.962], ["B", 0.7027, 0.4504, 0.856], ["O", 0.6577, 0.8335, 0.6508], ["O", 1.0, 0.9763, 0.6531], ["O", 0.4008, 0.6571, 0.9058], ["O", 0.8931, 0.8342, 0.77], ["B", 0.7012, 0.301, 0.7434], ["O", 0.1501, 0.8047, 0.9667], ["Tm", 0.3195, 0.4762, 0.9345], ["O", 0.4725, 0.722, 0.7543], ["O", 0.2956, 0.6807, 0.7134], ["B", 0.4208, 0.7423, 0.8815], ["Tm", 0.1244, 0.947, 0.8498], ["O", 0.0119, 0.4952, 0.6493], ["O", 0.7939, 0.025, 0.7009], ["O", 0.0079, 0.0078, 0.9642], ["B", 0.7552, 0.2228, 0.7924], ["Tm", 0.0854, 0.6385, 0.74], ["O", 0.3437, 0.1986, 0.7336], ["O", 0.685, 0.3388, 0.9646], ["Tm", 0.2758, 0.5055, 0.6812], ["B", 0.171, 0.6079, 0.8581], ["O", 0.6355, 0.2992, 0.6529], ["O", 0.5389, 0.8695, 0.71], ["O", 0.9502, 0.5972, 0.7029], ["B", 0.3089, 0.2534, 0.8817], ["O", 0.7172, 0.9915, 0.7498], ["O", 0.5443, 0.8776, 0.8833], ["O", 0.0965, 0.6804, 0.8493], ["O", 0.1185, 0.4716, 0.8655], ["Tm", 0.01, 0.813, 0.683], ["O", 0.6305, 0.3071, 0.8659], ["O", 0.9397, 0.9802, 0.8727], ["O", 0.3614, 0.0201, 0.8361], ["O", 0.8219, 0.6502, 0.6527], ["B", 0.0057, 0.2756, 0.6631], ["O", 0.7782, 0.7355, 0.9136], ["O", 0.4725, 0.1367, 0.6952], ["O", 0.891, 0.2478, 0.7829], ["O", 0.9219, 0.7457, 0.8419], ["O", 0.4656, 0.4943, 0.6521], ["B", 0.3265, 0.073, 0.8108], ["B", 0.9496, 0.6343, 0.8453], ["O", 0.7918, 0.2874, 0.7248], ["B", 0.5485, 0.259, 0.8906], ["O", 0.1279, 0.9105, 0.901], ["O", 0.3449, 0.9495, 0.9248], ["B", 0.8825, 0.9626, 0.7059], ["B", 0.384, 0.7331, 0.7762], ["Tm", 0.0576, 0.2435, 0.869], ["O", 0.9878, 0.181, 0.9194], ["O", 0.4721, 0.6105, 0.7079], ["Tm", 0.1244, 0.0132, 0.7563], ["Tm", 0.6463, 0.6712, 0.6759], ["O", 0.342, 0.1243, 0.9621], ["B", 0.2275, 0.4848, 0.7647], ["B", 0.8353, 0.6834, 0.7705], ["O", 0.1394, 0.7078, 0.9208], ["B", 0.4596, 0.2154, 0.7187], ["O", 0.3318, 0.6813, 0.6522], ["B", 0.9899, 0.2192, 0.9481], ["B", 0.2, 0.8571, 0.9153], ["O", 0.8648, 0.1819, 0.9638], ["B", 0.4905, 0.1633, 0.6621], ["Tm", 0.3456, 0.8731, 0.6862], ["O", 0.1386, 0.3169, 0.6492], ["O", 0.4959, 0.0307, 0.6512], ["Tm", 0.7454, 0.7658, 0.8605], ["O", 0.8452, 0.4936, 0.8473], ["O", 0.8703, 0.1992, 0.6504], ["O", 0.4096, 0.224, 0.8937], ["O", 0.0226, 0.3291, 0.6914], ["O", 0.6641, 0.8534, 0.9624], ["O", 0.0303, 0.5415, 0.963], ["B", 0.6763, 0.9605, 0.721], ["O", 0.6447, 0.5357, 0.8566], ["O", 0.9962, 0.1948, 0.8251], ["Tm", 0.9461, 0.2088, 0.7355], ["O", 0.4905, 0.0119, 0.9653], ["O", 0.6916, 0.2831, 0.7735], ["O", 0.6585, 0.835, 0.8266], ["O", 0.8285, 0.6707, 0.9617], ["O", 0.0363, 0.1471, 0.774], ["O", 0.9214, 0.6255, 0.768], ["Tm", 0.8457, 0.4031, 0.6809], ["Tm", 0.5093, 0.8526, 0.9344], ["O", 0.2437, 0.618, 0.7775], ["O", 0.2213, 0.1805, 0.8585], ["O", 0.595, 0.3312, 0.7307], ["O", 0.1794, 0.8354, 0.6522], ["O", 0.6084, 0.2398, 0.9173], ["O", 0.6813, 0.6044, 0.7739], ["O", 0.3429, 0.6742, 0.963], ["O", 0.1185, 0.4305, 0.7442], ["O", 0.4071, 0.1987, 0.7961], ["O", 0.1298, 0.3172, 0.9625], ["B", 0.39, 0.0384, 0.9502], ["O", 0.0172, 0.0511, 0.7168], ["Tm", 0.6836, 0.8163, 0.7804], ["Tm", 0.5279, 0.9515, 0.8343], ["B", 0.7676, 0.6319, 0.9331], ["O", 0.2753, 0.3439, 0.8969], ["O", 0.824, 0.8167, 0.7046], ["O", 0.1738, 0.8637, 0.7202], ["Tm", 0.4808, 0.3809, 0.7701], ["B", 0.4426, 0.7137, 0.7221], ["O", 0.1799, 0.9849, 0.8022], ["B", 0.1066, 0.6779, 0.9507], ["O", 0.3684, 0.1688, 0.6508], ["O", 0.4412, 0.8467, 0.7939], ["O", 0.6873, 0.1425, 0.8158]]}, "definitions": "The barrier for holes is the channel's valence edge less the insulator's, and that for electrons is the insulator's conduction edge less the channel's. By our own rule, the glass's valence edge passes over one filled level for every 20 anions, which in oxides usually puts it 0.2 to 0.7 eV under the highest, and with nitrogen can put it further. Its conduction edge passes over up to as many empty levels that are spread over fewer than ten atoms.", "run_times": ["r²SCAN and HSE06 on the channel's crystal in our DFT code (8 atoms): 8 s on 16 vCPUs (Intel Xeon).", "melt, quench and vibrations of the glass with PET-MAD, 6 runs (120 atoms): 2,386 to 2,698 s each on 4 vCPUs (AMD EPYC).", "r²SCAN relaxation of the glass in our DFT code, 6 runs (120 atoms): 343 to 476 s each on 16 vCPUs (AMD EPYC, Intel Xeon).", "levels of the glass in our DFT code, once with HSE06 and twice with dielectric-dependent PBE0, 6 runs (120 atoms): 217 to 1,059 s each on 16 vCPUs (AMD EPYC, Intel Xeon).", "melt and quench of the insulator on the channel with PET-MAD, 10 runs (285 atoms): 696 to 2,071 s each on 16 vCPUs (AMD EPYC, Intel Xeon).", "r²SCAN relaxation of the stack in our DFT code, 10 runs (381 atoms): 210 to 502 s each on 16 vCPUs (AMD EPYC, Intel Xeon)."]}